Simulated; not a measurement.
{"formula": "Rh4SnSi3", "space_group": "Pm", "property": "plasma frequency and Fermi velocity", "method": {"name": "r²SCAN", "program": "The DFT code and BoltzTraP2 26.3.1", "known_error": "In our tests on 28 metals, its plasma frequencies missed the measured ones by 13% in the median and were mostly too high, most of all in the magnets Fe and FeSn, at 1.7 and 2.6 times the measured."}, "notes": ["BoltzTraP2 interpolated the bands from 1197 irreducible k-points. The sums over the Fermi surface are at 300 K, without spin–orbit coupling. The plasma frequency is Drude's, unscreened. All electrons are taken to have one mean free path λ, which isn't calculated. Correlations that make electrons heavier are left out."], "structure": {"cell": {"a": 5.646, "b": 3.247, "c": 6.543, "beta": 91.1}, "sites": [["Rh", "1a", 0, 0, 0], ["Rh", "1a", 0.4891, 0, 0.0714], ["Rh", "1b", 0.0005, 0.5, 0.6289], ["Rh", "1b", 0.4766, 0.5, 0.5096], ["Sn", "1a", 0.8095, 0, 0.363], ["Si", "1a", 0.3047, 0, 0.7345], ["Si", "1b", 0.1999, 0.5, 0.2214], ["Si", "1b", 0.6803, 0.5, 0.8594]], "relaxed_in": "r²SCAN", "starting_structure": "a calculated one from the Open Quantum Materials Database"}, "values": {"plasma_frequency_eV": 3.49, "rms_fermi_velocity_1e5_m_per_s": 3.96, "resistivity_times_mean_free_path_1e-16_ohm_m2": 17.0, "lowest_plasma_frequency_eV": 1.72, "highest_plasma_frequency_eV": 5.13, "resistivity_times_mean_free_path_along_best_axis_1e-16_ohm_m2": 8.31, "resistivity_times_mean_free_path_along_worst_axis_1e-16_ohm_m2": 55.8}, "ground_state": {"method": "r²SCAN", "program": "dft", "energy_above_hull_meV_per_atom": 95, "magnetic_order": "none"}, "notes_on_the_results": {"notes": ["The plasma frequency is 5.13 eV along b, 2.68 at 13° from the normal to the ab plane and 1.72 at 13° from a, with a root mean square of 3.49. On their own k-mesh, these sums have 0.44 states per eV and atom at the Fermi level.", "The resistivity times λ is 8.31 × 10⁻¹⁶ Ω m² along b, 26.0 at 12° from the normal to the ab plane and 55.8 at 12° from a, with a harmonic mean of 17.0."]}, "run_times": {"this_property": ["r²SCAN single point with band energies, 5 runs (8 atoms, 360 k-points): from 20 s (bands at 168 k-points) to 31 s (bands at 1,197 k-points) on 16 vCPUs (Intel Xeon), summing to 2.1 min.", "BoltzTraP2, band interpolation and Boltzmann transport, 3 runs (8 atoms, 6 bands): from 3 s (168 irreducible k-points) to 6 s (1,197 irreducible k-points) on 4 vCPUs (AMD EPYC), summing to 12 s.", "Together these used 35 vCPU-minutes."]}}